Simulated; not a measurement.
{"formula": "BaDy2Se4", "space_group": "Pnma", "property": "refractive index and optical absorption", "method": {"name": "r²SCAN+rVV10 by independent particles, moved to HSE06's gap, without excitons, local fields, phonons or spin–orbit coupling", "program": "our DFT code", "known_error": "We have no test with 4f electrons held in the core, and in our tests on 54 other crystals with direct gaps over 1.2 eV, it missed the refractive index measured below the gap by 3% on average."}, "notes": ["The 4f electrons of Dy are held in the core, so every transition from or to them is missing, and the real crystal can absorb light below these onsets.", "The onsets share the error of HSE06's gap. In our tests on six semiconductors with 4f electrons in the core, HSE06's gap was narrower than the measured one, mostly an edge of absorption, by 0.35 eV on average and by up to 0.6.", "The remaining notes are on the crystal's structure and ground state.", "Dy is calculated as trivalent, with its 4f electrons held in the core, so their moment and levels are left out. Its PAW file is pslibrary's, regenerated with an added f projector that was set by agreement with VASP.", "The gap in r²SCAN+rVV10 is typically 20 to 30% too narrow, by our tests."], "values": {"refractive_index_at_long_wavelengths": 2.49, "electronic_permittivity": 6.21, "refractive_index_at_589_nm": 2.67, "refractive_index_at_589_nm_by_polarisation": {"along a": 2.63, "along b": 2.71, "along c": 2.69}, "birefringence_at_long_wavelengths": 0.058, "birefringence_at_589_nm": 0.081, "abbe_number": null, "onset_of_direct_absorption_at_1_per_μm_eV": 2.88, "onset_above_band_gap_eV": 0.79, "onset_of_direct_absorption_at_10_per_μm_eV": 3.52, "direct_absorption_at_589_nm_per_μm": 0, "efficiency_of_an_ideal_solar_cell_0.5_μm_thick_by_direct_absorption_percent": 6.3}, "structure": {"cell": {"a": 12.709, "b": 4.171, "c": 15.066}, "sites": [["Ba", "4c", 0.2408, 0.25, 0.1645], ["Dy", "4c", 0.065, 0.25, 0.3916], ["Dy", "4c", 0.0793, 0.25, 0.9002], ["Se", "4c", 0.0851, 0.25, 0.5774], ["Se", "4c", 0.2934, 0.25, 0.837], ["Se", "4c", 0.3735, 0.25, 0.5251], ["Se", "4c", 0.4762, 0.25, 0.2831]], "relaxed_in": "r²SCAN+rVV10", "starting_structure": "a calculated one from the Materials Project"}, "ground_state": {"method": "r²SCAN+rVV10", "program": "our DFT code", "energy_above_hull_meV_per_atom": 0, "magnetic_order_without_4f_moments": "none"}, "notes_on_the_results": {"notes": ["Every transition is moved up by 0.42 eV, which makes the least direct gap 2.09 eV, as in HSE06. That is also its band gap.", "The transition across r²SCAN+rVV10's least direct gap, at Γ, is forbidden or nearly so: its Kane energy 2|p|²/m is under 0.01 eV. The first transition at that point whose mean Kane energy is 1 eV or more lies 0.97 eV higher.", "Direct absorption that is under 1 per μm, but can still matter in a thick piece, begins at the least direct gap of 2.09 eV.", "Some polarisation reaches 1 per μm at 2.67 eV, and at 2.99 eV all of them do, a spread of 0.32 eV. By axis, it is first reached at 2.89 eV along a, 2.99 eV along b and 2.67 eV along c.", "Up to 9 eV, the mean ε₂, smoothed by 0.1 eV, has peaks of 9.7 at 4.2 eV and 8.6 at 6.7 eV.", "The mean index rises by 0.1726 from 656 to 486 nm, for an Abbe number of 9.7, which doesn't count, since the crystal absorbs at or near those wavelengths.", "Sunlight (AM1.5G) offers 12.7 mA/cm² above the band gap of 2.09 eV, of which a film 500 nm thick on a mirror, with no reflection at its front, absorbs 3.9. With only the radiative loss of a perfect absorber with that gap, a film's efficiency would be 6.3%."]}, "run_times": {"this_property": ["Our DFT code, HSE06 single point with band energies (28 atoms, 10 k-points, bands at 2 k-points): 4.8 min on 32 vCPUs (Intel Xeon).", "Our DFT code, r²SCAN+rVV10 single point with independent-particle optics (28 atoms, 24 k-points, 393 bands, k·p interpolation between the k-points): 2.1 min on 16 vCPUs (AMD EPYC).", "Our DFT code, r²SCAN+rVV10 single point with independent-particle optics (28 atoms, 24 k-points, 1 k-point for the optics, 111 empty bands): 35 s on 16 vCPUs (AMD EPYC).", "Together these used 3.3 vCPU-hours."]}}